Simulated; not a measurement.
{"formula": "CsNb4Cl11", "space_group": "Pmma", "property": "spin–orbit splittings at the band edges", "method": {"name": "r²SCAN with spin–orbit coupling", "program": "dft", "known_error": "In our tests on 11 semiconductors with no atom heavier than tellurium, r²SCAN's split-off energies were typically 5% under the measured ones (in Carrier and Wei, arXiv:cond-mat/0403409), while its gaps are usually too narrow, and its spin splittings have had only one test against measurement (Sakano et al., arXiv:1205.3005)."}, "notes": ["The bands, and so the gap, were made self-consistent with spin–orbit coupling, with no atom moved.", "The crystal has an inversion, which with time reversal keeps every level twofold, so no band's spins are split.", "Coordinates of k are in the reciprocal axes of the conventional cell."], "caution": "The crystal's structure or ground state is in some doubt; see the notes after the results.", "values": {"r²SCAN_gap_without_the_coupling_eV": 0.65, "r²SCAN_gap_with_the_coupling_eV": 0.65, "valence_top_at": "Γ", "conduction_bottom_at": "zone-boundary point k = (0, 0, 0.5)", "valence_spin_splitting_meV": 0, "valence_spin_splitting_coefficient_α_eV_Å": 0, "conduction_spin_splitting_meV": 0, "conduction_spin_splitting_coefficient_α_eV_Å": 0}, "structure": {"cell": {"a": 16.232, "b": 6.977, "c": 6.922}, "sites": [["Cs", "2e", 0.25, 0, 0.4806], ["Nb", "4g", 0, 0.2874, 0], ["Nb", "4j", 0.1406, 0.5, 0.8798], ["Cl", "2f", 0.25, 0.5, 0.6001], ["Cl", "4i", 0.0831, 0, 0.133], ["Cl", "4j", 0.0862, 0.5, 0.2084], ["Cl", "4k", 0.25, 0.2678, 0.0124], ["Cl", "8l", 0.0774, 0.2493, 0.6898]], "relaxed_in": "r²SCAN", "starting_structure": "a measured one from the Crystallography Open Database"}, "ground_state": {"method": "r²SCAN", "program": "dft", "energy_above_hull_meV_per_atom": 0, "magnetic_order": "none"}, "notes_on_the_results": {"notes": ["Without the coupling, neither edge is a threefold level that lies clear of the other bands, so no split-off energy is given.", "The remaining notes are on the crystal's structure and ground state.", "Its volume ends 5% larger than in the measured structure from which it began, which is beyond the usual error.", "At its size, the gap in r²SCAN is typically 20 to 40% too narrow, by our tests, and can be under half the real one."]}, "run_times": {"this_property": ["r²SCAN+SOC single point with band energies (32 atoms, 18 k-points, with a search for the band edges over many further k-points): 43 s on 16 vCPUs (AMD EPYC)."]}}